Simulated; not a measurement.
{"formula": "Mg3CuGa3Ge2", "space_group": "P-62m", "property": "optical response and colour of a metal", "method": {"name": "r²SCAN", "program": "dft", "known_error": "In our tests on 21 metals, its reflectance near 633 nm missed the measured one by 4 percentage points in the median, but by 19 to 28 in copper, TiN and AuAl₂, and in an earlier test by 38 in VN."}, "notes": ["The spectrum is that of independent particles, without local fields or spin–orbit coupling. The free electrons' damping isn't calculated, but taken as 0.1 eV. The transitions between bands are smeared by 0.1 eV, and their lifetimes, which would smooth peaks and dips, are left out.", "A reflectance is a flat surface's at normal incidence, and the colour is that of its mirror reflection in daylight. They and ε are means over polarisations. The film is free-standing and has that mean ε, and the sunlight is AM1.5G. The sphere is far smaller than the wavelength, and a value for a range is a mean over photon energy. The dip is the lowest clear local minimum from 390 to 750 nm, and its place is only rough.", "The lowest plasmon is taken as the first energy at which ε₁ rises through zero with an ε₂ under 2, or under 5 if that zero is sharp. The strongest peak of energy loss can lie far higher. Over 8 eV ε₁ often grazes zero, so the plasmon can be many eV wide, and another zero could have counted. Its energy hasn't been tested against measurement."], "structure": {"cell": {"a": 6.724, "c": 3.996}, "sites": [["Mg", "3f", 0.3993, 0, 0], ["Cu", "1a", 0, 0, 0], ["Ga", "3g", 0.7598, 0, 0.5], ["Ge", "2d", "1/3", "2/3", 0.5]], "relaxed_in": "r²SCAN", "starting_structure": "a calculated one from the Alexandria database"}, "values": {"unscreened_plasma_energy_of_free_electrons_eV": 5.32, "least_unscreened_plasma_energy_over_polarisations_eV": 5.06, "polarisation_of_plasmon_and_onset": "along c", "lowest_plasmon_eV": 14.85, "interband_onset_eV": null, "reflectance_percent": {"450 nm": 65, "550 nm": 62, "633 nm": 68, "650 nm": 69}, "permittivity_at_633_nm": {"ε1": -6.1, "ε2": 48}, "dip_in_reflectance": {"wavelength_nm": 500, "reflectance_percent": 60}, "interband_ε2": {"0.5 eV": 23, "0.75 eV": 20, "1 eV": 39, "1.25 eV": 39, "1.5 eV": 32, "2 eV": 45, "3 eV": 27, "5 eV": 5.7}, "plasmonic_quality_−ε1/ε2_at_633_nm": 0.13, "colour_CIELAB": {"L*": 83, "a*": 5, "b*": -1, "C*": 5}, "sunlight_absorbed_by_an_opaque_piece_percent": 34, "daylight_through_a_10_nm_film_percent": 9, "width_of_hyperbolic_range_eV": 0.0, "absorption_of_a_small_sphere_in_water_um2_per_um3": {"400 to 700 nm": 8.6, "700 to 1350 nm": 3.0}, "mean_interband_ε2_from_800_to_2500_nm": 31}, "ground_state": {"method": "r²SCAN", "program": "dft", "energy_above_hull_meV_per_atom": 67, "magnetic_order": "none"}, "notes_on_the_results": {"notes": ["The free electrons' plasma energy is 5.32 eV (5.1 across c and 5.8 along c). The plasmon is given for light polarised along c, where the crystal conducts best. That polarisation's ε₁ first rises through zero at 0.93 eV, but with an ε₂ of 30 that is too damped to count as a plasmon. The lowest zero that is sharp, or has little loss, is the plasmon at 14.85 eV.", "Up to 8 eV, the mean ε₂ of the transitions between bands has local peaks of 44 at 1.1 eV and 52 at 1.8 eV. For light polarised along c, the ε₂ of the transitions between bands is already over 1 at 0.3 eV, the lowest energy that is looked at, so no onset is given. A clear window, in which it stays under 1 just above the plasmon, is looked for only where the plasmon lies under 5 eV.", "At 633 nm, by axis, ε is −5.8 + 67i across c and −6.6 + 9.7i along c. Depending on the polarisation, it reflects 72% across c and 60% along c, a contrast of 12 points.", "Between 0.5 and 5 eV, a small sphere of it in water absorbs with its most prominent peak at 2.16 eV, where its cross-section for each volume is 12 μm² per μm³ and ε is −1.8 + 8.4i for the polarisation that absorbs most. By 5 eV that cross-section has risen further, to 56. The sphere's plasmon needs ε₁ near −3.5 and a small ε₂.", "From 1.11 eV to 1.90 eV, ε₁ is negative for one polarisation and positive for another, and that is the widest of several such stretches. But to count as hyperbolic it has to be larger in size than ε₂ in both, and no such range is 0.05 eV wide. Within that stretch it comes nearest at 1.52 eV, where ε is 32 + 38i across c and −21 + 23i along c."]}, "run_times": {"this_property": ["r²SCAN single point with independent-particle optics (9 atoms, 539 k-points, 106 bands, k·p interpolation between the k-points): 95 s on 4 vCPUs (AMD EPYC)."]}}